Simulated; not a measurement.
{"formula": "Cs2Mg(H2P2O7)2·2H2O", "space_group": "P-1", "property": "effective masses", "method": {"name": "r²SCAN without spin–orbit coupling or phonons, as the bare bands' conductivity masses, averaged over each edge's carriers at 300 K", "program": "The DFT code and BoltzTraP2 26.3.1", "known_error": "We have no test on bands as narrow as its holes', whose masses depend strongly on the functional, and whose real carriers often hop as small polarons, while in our tests the electrons' masses of 12 semiconductors were 8% off HSE06's."}, "notes": ["A carrier's mass is the harmonic mean over directions.", "The distance to the next band is the least at one k-point, among the states within 0.1 eV of the edge.", "A density-of-states mass gives the effective density of states at 300 K, and can lie under the conductivity mass where a band isn't parabolic.", "Values are capped at 50 mₑ. A heavier mass is only rough, and the interpolation's noise can make it far too light.", "Coordinates of k are in the reciprocal axes of the conventional cell.", "The remaining notes are on the crystal's structure and ground state.", "The gap in r²SCAN is typically 20 to 30% too narrow, by our tests."], "values": {"electron_mass_mₑ": 0.51, "electron_masses_by_direction_mₑ": {"at 22° from [111]": 0.5, "at 14° from the normal to the ab plane": 0.51, "at 19° from [1−10]": 0.53}, "electron_density_of_states_mass_mₑ": 0.5, "effective_density_of_conduction_states_at_300_K_per_cm3": 9e+18, "conduction_bottom_at": "Γ", "distance_to_the_next_conduction_band_eV": 1.6, "hole_mass_mₑ": 45, "hole_masses_by_direction_mₑ": {"at 3° from b": 19, "at 3° from a": "over 50", "at 3° from the normal to the ab plane": "over 50"}, "hole_density_of_states_mass_mₑ": 23, "effective_density_of_valence_states_at_300_K_per_cm3": 2.8e+21, "valence_top_at": "zone-boundary point k = (0, 0.5, 0.5)", "distance_to_the_next_valence_band_eV": 0.01}, "structure": {"cell": {"a": 7.057, "b": 7.459, "c": 7.98, "alpha": 83.64, "beta": 68.87, "gamma": 87.53}, "sites": [["Cs", "2i", 0.4099, 0.795, 0.2207], ["Mg", "1a", 0, 0, 0], ["H", "2i", 0.1164, 0.1952, 0.6553], ["H", "2i", 0.1271, 0.3226, 0.7971], ["H", "2i", 0.2224, 0.471, 0.0489], ["H", "2i", 0.3995, 0.2498, 0.4041], ["P", "2i", 0.1277, 0.2457, 0.2612], ["P", "2i", 0.2732, 0.6958, 0.7532], ["O", "2i", 0.0797, 0.2054, 0.784], ["O", "2i", 0.1136, 0.7233, 0.6482], ["O", "2i", 0.1665, 0.1219, 0.1162], ["O", "2i", 0.1977, 0.1819, 0.4144], ["O", "2i", 0.2228, 0.4356, 0.1764], ["O", "2i", 0.2374, 0.5095, 0.854], ["O", "2i", 0.2557, 0.8487, 0.8651], ["O", "2i", 0.473, 0.7031, 0.5839]], "relaxed_in": "r²SCAN", "starting_structure": "a measured one from the Crystallography Open Database"}, "ground_state": {"method": "r²SCAN", "program": "dft", "energy_above_hull_meV_per_atom": 0, "magnetic_order": "none"}, "notes_on_the_results": {"notes": ["Holes, whose edge lies at the zone-boundary point k = (0, 0.5, 0.5): 19.3 mₑ at 3° from b, 83 at 3° from a and 420 at 3° from the normal to the ab plane, with a harmonic mean of 45.2. Their density-of-states mass, with all bands and valleys, is 23.1 mₑ. At the edge's own wavevector, the next band lies 0.10 eV lower. Among the states within 0.1 eV of the edge, that vertical distance falls to about 0.01 eV."]}, "run_times": {"this_property": ["r²SCAN single point with band energies, 6 runs (31 atoms, 36 k-points): from 5 s (bands at 1 k-point) to 54 s (bands at 197 k-points) on 16 vCPUs (AMD EPYC), summing to 2.8 min.", "BoltzTraP2, band interpolation and Boltzmann transport (31 atoms, 6 bands, 487 irreducible k-points): 9 s on 4 vCPUs (AMD EPYC).", "Together these used 45 vCPU-minutes."]}}